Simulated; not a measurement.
{"formula": "AlIrF6", "space_group": "R-3", "property": "electronic permittivity and Born charges", "method": {"name": "HSE06 perturbation theory, with the ions held, on the structure from r²SCAN", "program": "dft", "known_error": "In our tests of HSE06 on 19 crystals without moments, the electronic permittivity was typically 2% from the measured one, and at worst 35% too low."}, "notes": ["The indices and the reflectance, at normal incidence, hold well below the gap and above the vibrations, and the polarisability is by Clausius and Mossotti's relation. A single permittivity is a mean over directions, and the single index and the reflectance follow from the mean electronic permittivity. The principal indices are listed lowest first, and the birefringence is their spread.", "Tensors have x along a and y in the plane of a and b, and a Born tensor is that of the atom at its site's listed position, with a row for each direction of the field.", "The structure's stability wasn't tested in HSE06.", "The values leave out spin–orbit coupling.", "The remaining notes are on the crystal's structure and ground state.", "In our tests on compounds of Rh, Ir, Pd, Pt or Au with oxygen or a halogen, the gap in r²SCAN was typically 30 to 50% narrower than HSE06's, which may itself be too wide.", "With spin–orbit coupling a gap in r²SCAN is usually too narrow, so it needn't be nearer the real one than the gap without."], "values": {"electronic_permittivity": 2.46, "refractive_index": 1.57, "principal_refractive_indices": [1.563, 1.563, 1.577], "birefringence": 0.014, "reflectance_below_the_gap": 0.049, "electronic_polarisability_Å3_per_formula_unit": 7.06, "electronic_permittivity_tensor": [[2.44, 0, 0], [0, 2.44, 0], [0, 0, 2.49]], "born_charges_e": [{"site": "Al", "mean": 3.4, "tensor": [[3.28, 0.65, 0], [-0.65, 3.28, 0], [0, 0, 3.63]]}, {"site": "Ir", "mean": 2.81, "tensor": [[2.81, -0.07, 0], [0.07, 2.81, 0], [0, 0, 2.81]]}, {"site": "F", "mean": -1.04, "tensor": [[-1.31, -0.38, 0.65], [-0.19, -0.72, 0.25], [0.61, 0.32, -1.07]]}]}, "structure": {"cell": {"a": 4.876, "c": 13.167}, "sites": [["Al", "3a", 0, 0, 0], ["Ir", "3b", 0, 0, 0.5], ["F", "18f", 0.0216, 0.3722, 0.7454]], "relaxed_in": "r²SCAN", "starting_structure": "a calculated one from the Alexandria database"}, "ground_state": {"method": "r²SCAN", "program": "dft", "energy_above_hull_meV_per_atom": 38, "magnetic_order": "none"}, "run_times": {"this_property": ["HSE06 single point (8 atoms, 4×4×4 k-mesh): 7 s on 16 vCPUs (Intel Xeon).", "HSE06 DFPT permittivity and Born charges with their ground state (8 atoms, 4×4×4 k-mesh, further k-points of its own for the field's response): 40 s on 16 vCPUs (Intel Xeon).", "Together these used 13 vCPU-minutes."]}}